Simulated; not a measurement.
{"formula": "YbFeO3", "space_group": "Pnma", "property": "Bader charges", "method": {"name": "r²SCAN+U (U = 2.5 eV on Fe), with Bader's analysis of the density", "program": "our DFT code", "known_error": "In our tests on over 100 crystals, our DFT code's and VASP's mean charges of an element differed by 0.01 e in the median, and by about 0.3 e at most, in perchlorates, where our DFT code's match a calculation with all the electrons."}, "notes": ["A Bader charge is not an oxidation state: in a salt it's usually smaller, and in an alloy it also counts how the atoms share the space.", "Our own script averages the atoms' charges, and gives any maximum of the density on a bond between two like atoms of a non-metal or metalloid to those atoms.", "The values leave out spin–orbit coupling.", "The remaining notes are on the crystal's structure and ground state.", "A real form can lie above another if it is made at high pressure or temperature. DFT can also misrank two forms, as r²SCAN puts rutile above anatase, and hcp Co above bcc.", "r²SCAN binds trivalent Yb too weakly, by about 0.6 eV for each Yb atom beyond its usual error, and divalent YbCl₂ by 0.4, in our tests against measurement. It also puts Yb's filled 4f levels too high, which narrows the gap of a compound of divalent Yb or closes it.", "Beside the open 4f shell of trivalent Ce, Eu or Yb, the gap in r²SCAN+U usually opens at the 4f levels, and was 4 to 8 times too narrow in our tests on five oxides.", "r²SCAN+U can choose the wrong magnetic order, or give one to a crystal that really has none."], "caution": "The crystal's structure or ground state is in some doubt; see the notes after the results.", "values": {"mean_charges_e": {"Yb": 2.16, "Fe": 1.89, "O": -1.35}, "mean_basin_volumes_Å3": {"Yb": 11.9, "Fe": 7.3, "O": 12.0}}, "structure": {"cell": {"a": 5.561, "b": 7.58, "c": 5.237}, "sites": [["Yb", "4c", 0.0703, 0.25, 0.4783], ["Fe", "4a", 0, 0, 0], ["O", "4c", 0.4537, 0.25, 0.6215], ["O", "8d", 0.1947, 0.5624, 0.691]], "relaxed_in": "r²SCAN+U (U = 2.5 eV on Fe)", "starting_structure": "a measured one from the Crystallography Open Database"}, "ground_state": {"method": "r²SCAN+U", "program": "our DFT code", "energy_above_hull_meV_per_atom": 16, "magnetic_order": "antiferromagnetic", "kind_of_order_is_decided_in_this_method": false}, "notes_on_the_results": {"notes": ["The remaining notes are on the crystal's structure and ground state.", "The crystal lies 16 meV per atom above another structure of this formula, one built by analogy in space group P6_3cm.", "The magnetic order is undecided, since the lowest states are too close to rank with confidence.", "The gap depends on the order: in r²SCAN+U and on the same k-points, another state, with a net moment of 1.0 μB per formula unit, has a gap that is 0.07 eV narrower.", "In its magnetic order, a distortion shifts atoms by up to 0.03 Å, which is averaged out in the structure that is given."]}, "run_times": {"this_property": ["Our DFT code, r²SCAN+U single point with Bader charges (20 atoms, 200 k-points, spin-polarised): 23 min on 16 vCPUs (AMD EPYC)."]}}